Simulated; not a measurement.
{"material": "amorphous SiO₂/largely crystalline HfO₂ with an oxide layer of 75% Al and 25% Sc", "family": "dipole layers between amorphous silica and largely crystalline hafnia", "design": {"dopant": "Sc", "codopant": "Al", "share": 75}, "added_cations_1e14_per_cm2": {"Al": 5.44, "Sc": 1.81}, "method": "Learned potentials made this structure. NEP89 quenched the two films, and PET-MAD relaxed them, and then, with every mass set to 25 u, melted the middle of the stack at 5000 K, held it at 3200 K for 4.5 ps, cooled it to 1400 K in 9 ps and then to 100 K, and relaxed it. r²SCAN at 500 eV (PAW, Γ point, dipole correction) then relaxed it for up to 12 steps, towards 0.12 eV/Å. Atoms tagged 0 stayed where the potentials put them, and those tagged 2 moved as one body. The undoped stacks' and crystalline oxides' values were calculated beforehand in the DFT code, with the same PAW files. A threshold shift is the vacuum step of a blank, which is the same stack with a layer of HfO₂, less this stack's.", "check_against_measurements": "This method missed its check: for six elements, differences between mean shifts were 0.32 V off, where 0.25 was allowed and predicting no change gives 0.44. That supports a large change's direction, and not its size. The other quantities are unchecked. Measured with Al alone, in other stacks: +40 mV for each 10¹⁴/cm² (Suarez-Segovia et al., IEEE Electron Device Letters), and +0.12 V for 0.56 nm of its oxide (Zheng et al., IEEE Transactions on Electron Devices, 2022). Measured with Sc alone, in other stacks: −0.05 V for a whole film of its oxide, with fixed charge taken out (Adachi et al., ECS Transactions 11(4), 157, 2007).", "limits": "There is no silicon channel, gate metal or fixed charge, and the layer was put at the interface by hand. The potentials have no explicit long-range electrostatics. PET-MAD's energies favour large dipoles more than r²SCAN's do, so it probably exaggerates differences between layers. The slab's free faces can set its gap. The melt's height is fixed by an assumed volume for each oxide, which the added thickness mostly repeats.", "note": "This is one small glass. Its step scatters from glass to glass by 0.6 to 1.2 V, depending on the layer, so only the mean of many is a prediction. A state's shares are as the DFT code divides it among the atoms, and another division would give other shares.", "zero_of_the_shifts": "The blank only adds HfO₂ to HfO₂, which should shift nothing, yet its vacuum step lies 0.26 ± 0.05 V from that of the stack with no layer, for an unknown cause. So the zero of these shifts is unsure by about that much, and those from the blank were mostly more negative than the measured ones.", "threshold_shift_of_all_cells_V": {"mean": 0.098, "standard_error": 0.076, "cells": 128, "mean_from_the_stack_with_no_layer": 0.363}, "r2SCAN": {"vacuum_step_hafnia_less_silica_eV": -0.656, "slab_gap_eV": 3.86, "highest_filled_state_shares": {"O": 0.95, "Si": 0.0, "Hf": 0.05, "Al": 0.0, "Sc": 0.0}, "lowest_empty_state_shares": {"O": 0.51, "Si": 0.03, "Hf": 0.41, "Al": 0.03, "Sc": 0.02}, "threshold_shift_V": -0.806, "largest_force_left_eV_per_angstrom": 0.11, "dopants": {"Al": {"effective_coordination_number": 4.57, "oxygen_bond_angstrom": 1.822, "share_of_its_oxygens_on_Si": 0.41, "share_of_its_oxygens_on_Hf": 0.55}, "Sc": {"effective_coordination_number": 4.72, "oxygen_bond_angstrom": 2.056, "share_of_its_oxygens_on_Si": 0.25, "share_of_its_oxygens_on_Hf": 0.5}}, "Si_O_Si_bridges": 41, "oxygens_on_one_Si": 14, "O_O_bonds": 0}, "structure_from_the_learned_potentials": {"cell_angstrom": [10.5, 10.5, 29.0], "elements": "O Si O O O O O O O O O O O Si Si Si O O Si Si O O O O Si Si O Si Si O Si O Si O O O O Si O Si Si O O O Si O O O O O Si O O O O O O O Si O Si O Si O O Si Si Si Si O O O Hf O O Hf Hf O O O O O O O O O O O O Hf O O O Hf O Hf O O O O O O Hf O Hf O O Hf Hf Hf O O Hf O O O Hf Hf O O O O Hf O Hf Hf O Hf O Hf O Hf O O Hf Hf O O O Hf O O O Hf O O Al Al O Al Sc O O Al O O Sc O O O O Al O Al", "tags": "01100111000100001100110111110001100100111000001010010110000111100011001111121122222111212221111211212221112211212222112211212122112221122211121211111111111111111111", "positions_angstrom": [[9.02, 7.674, 6.289], [9.126, 8.688, 12.158], [4.163, 8.245, 10.44], [6.569, 7.898, 8.898], [5.704, 0.952, 7.94], [4.189, 0.185, 11.193], [8.716, 6.346, 14.802], [2.479, 1.656, 10.089], [7.184, 9.766, 6.351], [5.627, 4.313, 5.722], [6.888, 3.154, 7.607], [2.123, 1.302, 12.693], [9.786, 10.264, 6.248], [10.114, 6.482, 6.627], [3.222, 9.884, 6.569], [6.782, 3.162, 5.979], [2.527, 4.425, 14.29], [0.582, 5.464, 15.561], [4.653, 4.762, 6.988], [9.652, 3.538, 6.263], [5.91, 6.123, 10.717], [0.054, 8.11, 12.5], [3.261, 10.345, 8.121], [5.71, 2.702, 9.988], [6.716, 5.524, 12.014], [2.574, 7.948, 9.962], [1.885, 9.448, 9.992], [9.454, 5.467, 15.944], [9.175, 4.836, 8.885], [6.327, 1.685, 5.488], [5.993, 0.391, 6.416], [6.565, 9.637, 10.588], [4.741, 9.955, 14.308], [0.166, 2.249, 6.122], [3.303, 5.57, 6.564], [1.977, 7.252, 13.931], [5.41, 5.811, 7.954], [2.508, 6.942, 6.981], [5.388, 9.248, 12.92], [5.762, 2.673, 11.601], [7.672, 8.837, 9.593], [2.224, 7.022, 8.573], [3.272, 8.268, 6.488], [9.987, 6.098, 8.219], [8.67, 9.215, 6.779], [1.891, 0.118, 5.947], [8.681, 8.212, 10.689], [4.352, 3.371, 7.825], [6.787, 1.548, 12.053], [10.084, 5.055, 5.816], [0.534, 0.724, 6.651], [9.926, 4.334, 10.188], [1.067, 7.062, 6.269], [8.802, 1.387, 14.439], [6.174, 4.04, 12.272], [8.748, 9.251, 8.401], [8.274, 3.358, 5.407], [9.363, 3.619, 7.846], [5.638, 2.512, 8.413], [4.184, 2.55, 12.118], [5.078, 9.351, 11.234], [6.302, 6.344, 13.347], [1.151, 6.947, 12.544], [4.597, 10.316, 5.848], [0.81, 0.624, 8.28], [6.348, 6.304, 9.154], [3.192, 1.399, 11.524], [7.377, 7.097, 14.291], [2.168, 0.381, 9.17], [7.698, 5.417, 9.149], [7.99, 8.306, 13.273], [2.003, 7.039, 11.181], [1.777, 8.795, 15.466], [10.209, 3.189, 12.842], [10.457, 0.686, 19.358], [1.971, 0.77, 23.16], [1.951, 4.989, 19.525], [1.903, 3.761, 17.799], [3.72, 7.168, 23.592], [3.72, 9.975, 23.533], [7.219, 9.977, 23.54], [7.222, 1.919, 23.591], [3.72, 4.726, 23.538], [8.929, 3.083, 17.904], [0.184, 8.783, 19.885], [3.944, 2.143, 16.056], [8.96, 4.772, 21.584], [5.469, 0.943, 14.255], [8.969, 7.494, 21.776], [8.97, 0.772, 23.163], [5.469, 10.02, 21.579], [3.033, 7.063, 16.183], [6.562, 7.471, 15.603], [5.704, 9.979, 19.486], [0.244, 5.953, 19.53], [1.971, 6.02, 23.165], [2.249, 1.234, 18.51], [3.256, 6.373, 19.052], [8.959, 10.021, 21.578], [3.172, 9.85, 14.361], [7.218, 4.728, 23.546], [5.469, 4.772, 21.583], [5.472, 0.771, 23.164], [0.187, 3.436, 19.854], [3.736, 7.83, 17.937], [8.237, 9.356, 17.571], [3.72, 1.916, 23.59], [0.221, 3.357, 22.064], [9.455, 9.928, 15.92], [3.709, 2.718, 18.116], [1.968, 4.768, 21.582], [7.36, 0.771, 19.495], [3.722, 8.606, 22.061], [1.971, 2.242, 21.773], [5.47, 7.493, 21.779], [1.968, 10.017, 21.577], [7.478, 0.322, 13.417], [9.17, 4.773, 19.306], [0.218, 9.976, 23.53], [0.221, 7.168, 23.59], [9.309, 3.913, 15.354], [8.977, 5.66, 17.448], [0.221, 8.605, 22.06], [7.578, 9.815, 15.218], [7.22, 3.362, 22.067], [0.449, 2.241, 18.209], [7.222, 7.17, 23.593], [3.721, 3.357, 22.064], [7.455, 3.759, 19.936], [6.936, 2.516, 18.486], [0.222, 1.917, 23.589], [8.969, 6.022, 23.168], [5.473, 2.244, 21.778], [2.269, 9.18, 17.526], [8.908, 9.805, 19.461], [5.471, 6.021, 23.168], [8.97, 2.245, 21.776], [0.219, 4.726, 23.535], [0.02, 8.315, 16.236], [1.747, 9.996, 19.419], [3.434, 3.47, 19.948], [1.97, 7.491, 21.775], [5.424, 3.648, 17.987], [7.22, 8.611, 22.064], [7.24, 8.75, 20.008], [0.488, 5.496, 12.764], [9.746, 4.56, 11.854], [8.732, 2.375, 16.019], [7.052, 1.919, 16.442], [2.257, 5.916, 15.121], [0.174, 1.27, 13.383], [0.522, 10.146, 14.6], [5.624, 8.54, 18.016], [5.432, 1.166, 16.179], [5.183, 9.785, 15.92], [9.161, 10.318, 12.322], [3.009, 2.493, 14.329], [5.184, 1.019, 18.124], [3.703, 9.156, 19.754], [8.304, 5.506, 11.989], [9.94, 1.183, 16.751], [6.707, 8.884, 16.58], [1.106, 2.402, 14.849], [0.528, 4.012, 14.272]]}, "structure_after_r2SCAN": {"cell_angstrom": [10.5, 10.5, 29.0], "elements": "O Si O O O O O O O O O O O Si Si Si O O Si Si O O O O Si Si O Si Si O Si O Si O O O O Si O Si Si O O O Si O O O O O Si O O O O O O O Si O Si O Si O O Si Si Si Si O O O Hf O O Hf Hf O O O O O O O O O O O O Hf O O O Hf O Hf O O O O O O Hf O Hf O O Hf Hf Hf O O Hf O O O Hf Hf O O O O Hf O Hf Hf O Hf O Hf O Hf O O Hf Hf O O O Hf O O O Hf O O Al Al O Al Sc O O Al O O Sc O O O O Al O Al", "tags": "01100111000100001100110111110001100100111000001010010110000111100011001111121122222111212221111211212221112211212222112211212122112221122211121211111111111111111111", "positions_angstrom": [[9.02, 7.674, 6.289], [9.098, 8.705, 12.155], [4.153, 8.258, 10.42], [6.569, 7.898, 8.898], [5.704, 0.952, 7.94], [4.173, 0.197, 11.192], [8.691, 6.34, 14.761], [2.477, 1.667, 10.07], [7.184, 9.766, 6.351], [5.627, 4.313, 5.722], [6.888, 3.154, 7.607], [2.086, 1.298, 12.667], [9.786, 10.264, 6.248], [10.114, 6.482, 6.627], [3.222, 9.884, 6.569], [6.782, 3.162, 5.979], [2.472, 4.439, 14.276], [0.534, 5.477, 15.549], [4.653, 4.762, 6.988], [9.652, 3.538, 6.263], [5.893, 6.128, 10.706], [0.043, 8.154, 12.476], [3.261, 10.345, 8.121], [5.693, 2.73, 9.981], [6.687, 5.533, 12.011], [2.567, 7.952, 9.961], [1.877, 9.454, 9.989], [9.408, 5.472, 15.924], [9.175, 4.836, 8.885], [6.327, 1.685, 5.488], [5.993, 0.391, 6.416], [6.547, 9.656, 10.571], [4.684, 9.96, 14.272], [0.166, 2.249, 6.122], [3.303, 5.57, 6.564], [1.924, 7.264, 13.931], [5.41, 5.811, 7.954], [2.508, 6.942, 6.981], [5.36, 9.242, 12.901], [5.722, 2.701, 11.594], [7.661, 8.848, 9.591], [2.224, 7.022, 8.573], [3.272, 8.268, 6.488], [9.987, 6.098, 8.219], [8.67, 9.215, 6.779], [1.891, 0.118, 5.947], [8.657, 8.219, 10.688], [4.352, 3.371, 7.825], [6.752, 1.582, 12.035], [10.084, 5.055, 5.816], [0.534, 0.724, 6.651], [9.922, 4.334, 10.185], [1.067, 7.062, 6.269], [8.748, 1.411, 14.409], [6.111, 4.066, 12.284], [8.748, 9.251, 8.401], [8.274, 3.358, 5.407], [9.363, 3.619, 7.846], [5.638, 2.512, 8.413], [4.146, 2.569, 12.094], [5.062, 9.362, 11.223], [6.274, 6.37, 13.328], [1.119, 6.971, 12.535], [4.597, 10.316, 5.848], [0.81, 0.624, 8.28], [6.348, 6.304, 9.154], [3.167, 1.406, 11.514], [7.353, 7.104, 14.278], [2.168, 0.381, 9.17], [7.698, 5.417, 9.149], [7.969, 8.302, 13.259], [1.992, 7.056, 11.183], [1.717, 8.806, 15.462], [10.186, 3.205, 12.835], [10.371, 0.675, 19.302], [1.876, 0.769, 23.128], [1.855, 4.978, 19.494], [1.825, 3.757, 17.756], [3.625, 7.168, 23.56], [3.625, 9.975, 23.5], [7.124, 9.977, 23.508], [7.127, 1.918, 23.559], [3.626, 4.725, 23.506], [8.844, 3.088, 17.863], [0.094, 8.786, 19.852], [3.875, 2.138, 16.022], [8.866, 4.772, 21.552], [5.396, 0.954, 14.211], [8.875, 7.493, 21.744], [8.875, 0.771, 23.13], [5.374, 10.02, 21.547], [2.991, 7.062, 16.173], [6.546, 7.471, 15.595], [5.624, 9.979, 19.463], [0.151, 5.941, 19.517], [1.876, 6.02, 23.133], [2.166, 1.228, 18.494], [3.144, 6.382, 19.042], [8.865, 10.021, 21.546], [3.118, 9.833, 14.32], [7.124, 4.728, 23.514], [5.375, 4.772, 21.551], [5.377, 0.77, 23.132], [0.093, 3.429, 19.814], [3.666, 7.824, 17.93], [8.155, 9.38, 17.537], [3.626, 1.916, 23.558], [0.126, 3.356, 22.032], [9.381, 9.942, 15.89], [3.62, 2.714, 18.085], [1.873, 4.767, 21.55], [7.273, 0.771, 19.472], [3.628, 8.606, 22.029], [1.876, 2.241, 21.741], [5.376, 7.493, 21.747], [1.873, 10.016, 21.545], [7.43, 0.35, 13.395], [9.075, 4.776, 19.278], [0.124, 9.975, 23.498], [0.127, 7.168, 23.558], [9.269, 3.919, 15.335], [8.908, 5.673, 17.418], [0.126, 8.605, 22.028], [7.509, 9.827, 15.175], [7.126, 3.361, 22.035], [0.371, 2.234, 18.175], [7.127, 7.169, 23.561], [3.626, 3.357, 22.032], [7.368, 3.748, 19.899], [6.854, 2.513, 18.447], [0.128, 1.916, 23.557], [8.874, 6.022, 23.136], [5.378, 2.243, 21.746], [2.203, 9.177, 17.499], [8.823, 9.809, 19.439], [5.377, 6.021, 23.136], [8.876, 2.245, 21.744], [0.125, 4.726, 23.503], [-0.05, 8.329, 16.206], [1.663, 9.99, 19.393], [3.344, 3.458, 19.913], [1.876, 7.49, 21.743], [5.339, 3.637, 17.939], [7.125, 8.61, 22.032], [7.154, 8.753, 19.976], [0.448, 5.526, 12.742], [9.729, 4.57, 11.848], [8.662, 2.393, 15.994], [6.98, 1.928, 16.394], [2.206, 5.926, 15.111], [0.134, 1.274, 13.374], [0.473, 10.175, 14.602], [5.55, 8.552, 17.981], [5.363, 1.174, 16.149], [5.126, 9.796, 15.882], [9.113, 10.333, 12.303], [2.962, 2.509, 14.309], [5.109, 1.018, 18.09], [3.618, 9.144, 19.73], [8.271, 5.492, 11.97], [9.87, 1.197, 16.707], [6.641, 8.898, 16.552], [1.064, 2.404, 14.835], [0.491, 4.019, 14.27]]}, "run_times": ["melt and quench of 2 cells with the learned potential PET-MAD, 64 runs (164 atoms): 2,439 to 7,395 s each on 4 vCPUs (AMD EPYC, Intel Xeon).", "r²SCAN relaxation, 128 runs (164 atoms): 96 to 941 s each on 16 vCPUs (AMD EPYC, Intel Xeon).", "HSE06 single point, 4 runs (164 atoms): 360 to 808 s each on 16 vCPUs (AMD EPYC, Intel Xeon)."]}